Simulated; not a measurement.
{"title": "Diffusion of Cd through Ta, by vacancies", "series": ["Cd in elemental metals, on the host's site", "Guests in Ta, on the host's site"], "method": "Plane-wave PAW DFT in our DFT code, in a neutral periodic cell of the ideal crystal, of fixed size, at 0 K, with no zero-point energy or spin–orbit coupling. The learned potential PET-OMat-S 1.0 proposed starting structures, and gives none of the values. r²SCAN relaxed them with quicker settings: a 2×2×2 k-mesh, a smearing of 0.2 eV, coarser grids, larger cores for a host's late metals, and plane waves that fade out around 390 eV. r²SCAN's energies are single points at those structures, on a 5×5×5 mesh (interpolated from a coarser one) with that cutoff at 390 eV and a search for lower electronic and magnetic states, and are extrapolated from a smearing of 0.1 eV to none. PBEsol, RPBE and optB86b-vdW gave single points on the coarse mesh, with spin only where r²SCAN has moments and with those structures stretched to each one's own lattice, and take r²SCAN's correction for the mesh. Tantalum has 13 valence electrons.", "search": "The potential found 3 forms and tried 21 paths between them. r²SCAN then made 4 relaxations, screened the saddles that could matter by single points, and made 3 climbing-image elastic bands, from bent starts. No saddle's vibrations were calculated. The search allows one vacancy, within 5.2 Å of the guest, and at most one host atom on a wrong site, so it leaves out clusters of vacancies. This is diffusion through the perfect lattice, while in a real film grain boundaries are often much faster.", "definitions": "The migration barrier is the highest saddle of the lowest path found on which the guest can travel without end, over the defect's lowest form. The pair has to travel as a whole, so the vacancy must also get round the guest, or leave it and come back. A binding energy is positive where the two attract. The activation energies are the highest saddle over the lone guest on its site, with and without the cost of making the vacancy, and hold at low temperature while few guests are paired. But where a vacancy costs less than the binding energy, most guests on these sites are paired in equilibrium, so the one with equilibrium vacancies counts from the pair, and equals the migration barrier. Clusters aren't allowed for. A guest that prefers another sort of site has to pay that difference too. A removed host atom joins the host. A relaxation volume is by how much the defect would swell a free crystal, and directions are on the conventional cell's three axes.", "known_errors": "Against measurements, the main method's activation energies were 7% off on average (0.23 eV, and at worst 32% too low, for Pt in Pt) for self-diffusion in 9 metals, and 6% off on average (0.22 eV, and at worst 17% too high, for Al in Zr) for 14 solutes in Ni, W, Ti and Zr. Differences between guests in one host were off by 0.28 eV, which is 74% of their mean size, and 10 of the 11 over 0.3 eV had the right sign. That misses our mark for the differences. The barrier wasn't checked apart from the other terms. In tests, a final mesh 1.6 times as dense moved 9 barriers by 0.01 eV on average (0.4% of their size, and 0.03 eV at most), and 21 vacancies' formation energies by 0.03 eV on average (1.4% of their size, and 0.13 eV at most). Cells of twice the size moved 14 barriers by 0.09 eV on average (3.0% of their size, and 0.39 eV at most), and 12 vacancies' formation energies by 0.07 eV on average (2.3% of their size, and 0.29 eV at most). VASP in our DFT code's place moved 7 barriers by 0.01 eV on average (0.3% of their size, and 0.02 eV at most), and 4 vacancies' formation energies by 0.01 eV on average (0.3% of their size, and 0.02 eV at most). The search can miss a lower path or form. Of 53 routes that a test searched again, twice as hard and with other potentials, 4 ended with a saddle or a resting form over 0.1 eV lower, and 2 with one that much higher, by up to 23% of the barrier. Binding energies are less sure in proportion. The denser mesh moved 7 of them by 0.03 eV on average (9% of their size, and 0.06 eV at most), and the larger cells moved 10 by 0.04 eV (10%, and 0.14 eV at most).", "host": {"name": "Ta", "structure": "body-centred cubic", "space_group": "Im-3m (229)", "r²SCAN lattice constants, Å": [3.305, 3.305, 3.305], "r²SCAN bulk modulus, GPa": 201, "supercell": "108 sites, at least 14.02 Å from their images"}, "values": {"migration barrier, eV": {"r²SCAN": 0.98, "PBEsol": 0.93, "RPBE": 0.87, "optB86b-vdW": 0.9}, "vacancy's formation energy, eV": {"r²SCAN": 3.17, "PBEsol": 3.27, "RPBE": 2.95, "optB86b-vdW": 3.19}, "activation energy with equilibrium vacancies, eV": {"r²SCAN": 3.87, "PBEsol": 3.91, "RPBE": 3.55, "optB86b-vdW": 3.8}, "binding energy of the lowest pair, eV": {"r²SCAN": 0.28, "PBEsol": 0.3, "RPBE": 0.27, "optB86b-vdW": 0.29}, "activation energy at a fixed concentration of vacancies, eV": {"r²SCAN": 0.71, "PBEsol": 0.63, "RPBE": 0.61, "optB86b-vdW": 0.62}, "r²SCAN binding energy of a pair 4.67 Å apart, partly with the quicker settings, eV": 0.01, "the path's highest hop that moves the guest": {"in which": "the guest moves 2.71 Å", "its top over the lowest pair, eV": {"r²SCAN": 0.91, "PBEsol": 0.71, "RPBE": 0.7, "optB86b-vdW": 0.67}}, "directions": "That barrier is for travel in all three dimensions.", "agreement": "r²SCAN, PBEsol, RPBE and optB86b-vdW put the migration barrier from 0.87 to 0.98 eV, a spread of 11% of r²SCAN's value."}, "rates": {"about": "Each is log₁₀ of a rate in s⁻¹, as ν exp(−E/kT) with that functional's energy. ν is 1.9 THz, the frequency in a sine-shaped well of the limiting hop's r²SCAN height, length and mass. That leaves out the entropy and the number of equivalent hops, which can add two or more decades, and an error of 0.1 eV is 0.75 decades at 400 °C.", "one pair's passages over the highest saddle": {"100 °C": {"r²SCAN": -1.0, "PBEsol": -0.3, "RPBE": 0.5, "optB86b-vdW": 0.1}, "400 °C": {"r²SCAN": 4.9, "PBEsol": 5.3, "RPBE": 5.8, "optB86b-vdW": 5.5}, "800 °C": {"r²SCAN": 7.7, "PBEsol": 7.9, "RPBE": 8.2, "optB86b-vdW": 8.0}}, "one guest atom's, with equilibrium vacancies": {"100 °C": {"r²SCAN": -40.0, "PBEsol": -40.5, "RPBE": -35.7, "optB86b-vdW": -39.1}, "400 °C": {"r²SCAN": -16.7, "PBEsol": -17.0, "RPBE": -14.3, "optB86b-vdW": -16.2}, "800 °C": {"r²SCAN": -5.9, "PBEsol": -6.1, "RPBE": -4.4, "optB86b-vdW": -5.6}}}, "the lowest form, in r²SCAN": {"form": "The guest is on a site of Ta, 0.06 Å from its centre. Empty site: Ta (3.4 Å from the guest).", "guest's nearest atoms' distances, Å": {"Ta": [2.93, 2.93, 2.93, 2.93, 2.94, 2.94, 2.94, 2.94, 3.25, 3.28, 3.28, 3.28, 3.28]}, "guest's Bader charge, e": -0.85, "guest's Bader volume, Å³": 20.7, "guest's moment, μB": 0.0, "relaxation volume, Å³": -5.8, "atoms around the guest (x y z from it, Å)": "Ta -1.65 1.71 -1.71; Ta -1.65 -1.71 -1.71; Ta -1.65 1.71 1.71; Ta -1.65 -1.71 1.71; Ta 1.83 1.63 1.63; Ta 1.83 -1.63 -1.63; Ta 1.83 -1.63 1.63; Ta 1.83 1.63 -1.63; Ta -3.25 0.00 0.00; Ta 0.07 3.28 0.00; Ta 0.07 -3.28 0.00; Ta 0.07 0.00 -3.28; Ta 0.07 0.00 3.28"}, "the highest saddle, in r²SCAN": {"on a hop in which": "an atom of Ta moves 2.64 Å", "that atom's nearest atoms' distances, Å": {"Ta": [2.76, 2.76, 2.77, 2.84, 2.84, 3.36, 3.44, 3.45, 3.47, 3.48, 3.57], "Cd": [2.87]}, "guest's nearest atoms' distances, Å": {"Ta": [2.87, 2.9, 2.9, 2.9, 2.92, 2.93, 3.0, 3.0, 3.22, 3.23, 3.23, 3.3, 3.3]}, "guest's Bader charge, e": -0.8, "guest's Bader volume, Å³": 20.0, "guest's moment, μB": 0.0, "relaxation volume, Å³": -5.8, "atoms around the guest (x y z from it, Å)": "Ta 2.60 0.87 0.87; Ta -1.60 1.72 -1.70; Ta -1.60 -1.70 1.72; Ta -1.65 1.69 1.69; Ta -1.62 -1.72 -1.72; Ta 1.86 -1.60 -1.60; Ta 1.80 1.65 -1.74; Ta 1.80 -1.74 1.66; Ta -3.22 -0.01 -0.01; Ta 0.18 3.22 0.06; Ta 0.18 0.06 3.23; Ta 0.08 -0.03 -3.30; Ta 0.08 -3.30 -0.02"}, "path": {"about": "Energies here are r²SCAN's with the quicker settings, over form A, which is the lowest with the final ones. These hops can be repeated without end, and each round advances the guest by 1.65 Å along [0 1 0] on average.", "forms": {"A": {"energy, eV": 0.0, "form": "The guest is on a site of Ta, 0.06 Å from its centre. Empty site: Ta (3.4 Å from the guest)."}, "B": {"energy, eV": 0.1, "form": "The guest is on a site of Ta, 0.08 Å from its centre. Empty site: Ta (2.8 Å from the guest)."}}, "hops": [{"from": "A", "to": "B", "in which": "an atom of Ta moves 2.64 Å", "top, eV": 0.97}, {"from": "B", "to": "B", "in which": "the guest moves 2.71 Å", "top, eV": 0.85}, {"from": "B", "to": "A", "in which": "an atom of Ta moves 2.64 Å", "top, eV": 0.97}]}, "run_times": ["r²SCAN relaxation of the perfect supercell, in our DFT code (108 atoms): 93 s on 16 vCPUs (AMD EPYC).", "r²SCAN single points at the full cutoff, on the fine mesh with a search for lower electronic states, and on the coarse mesh, in our DFT code, 2 runs (107 to 108 atoms): 811 to 995 s each on 16 vCPUs (AMD EPYC).", "single points in PBEsol, RPBE, optB86b-vdW, in our DFT code, 2 runs (107 to 108 atoms): 147 to 170 s each on 8 vCPUs (AMD EPYC).", "relaxations of a reference crystal or molecule in each functional, in our DFT code, 4 runs (1 to 2 atoms): 5 to 20 s each on 8 vCPUs (AMD EPYC, AMD EPYC 9755, Intel Xeon 6975P-C).", "a search for forms and paths with the learned potential PET-OMat-S 1.0, which only proposes structures (107 atoms): 203 s on 8 vCPUs (AMD EPYC).", "a stretch of the search for the lowest path, which is many r²SCAN relaxations and elastic bands, in our DFT code (107 atoms): 61 s on one H100.", "r²SCAN single points at the full cutoff, on the fine mesh with a search for lower electronic states, and on the coarse mesh, in our DFT code, 6 runs (107 to 108 atoms): 36 to 43 s each on one H100.", "single points in PBEsol, RPBE, optB86b-vdW, in our DFT code, 2 runs (107 to 108 atoms): 17 to 32 s each on one H100.", "a search for single sites' forms with the learned potential PET-OMat-S 1.0, which only proposes structures, 2 runs (107 to 108 atoms): 32 to 107 s each on 4 vCPUs (AMD EPYC, Intel Xeon).", "r²SCAN relaxations of one site, in our DFT code, 2 runs (107 to 108 atoms): 90 to 172 s each on 8 vCPUs (AMD EPYC, AMD EPYC 9755)."]}